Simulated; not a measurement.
{"formula": "NiAu3Bi8", "space_group": "R-3", "property": "orbital make-up of the electronic states", "method": {"name": "r²SCAN+rVV10, with Löwdin's projections of the states", "program": "our DFT code", "known_error": "In our tests on 61 crystals, our DFT code and VASP agreed within 0.05 eV on a centre and 1 point on a share nine times in ten, but another choice of orbitals often changes a share by 10 to 60% of itself, and typically moves a centre by 0.1 eV, or by 0.3 for an early metal's d and 0.7 for a metal's p."}, "notes": ["Our DFT code projects the states on free atoms' orbitals, made orthogonal by Löwdin's method, and our own script averages over energy, so counts and shares are approximate.", "A shell's centre is the mean energy of the middle 80% of its filled states, over all its element's atoms, and its marks are the means around their 10% and 90% points. Its count includes its share of the bonds, so a formally empty shell has one too.", "Energies are from the Fermi level, and states are counted down to −12 eV, or −17 for Bi 6s and Bi 6p. A shell may have gaps between its marks, so its centre is a mean and needn't be a level. Weight in a distant band can pull a mark far out, and the centre too.", "Densities of states are of both spins, and are converged to about 5%, except beside narrow peaks and in dips. Those at the Fermi level are averaged over about 0.1 eV, so beside a steep edge they take in its tail.", "The rest of the states lies in shells that aren't named, such as most elements' outer s, or in no orbital, as between the atoms. Most metals' empty p shells aren't projected on, so their neighbours' counts and shares take in part of that weight.", "These states are calculated without spin–orbit coupling, which would split Au 5d and Bi 6p."], "values": {"filled_shells": {"Ni 3d": {"electrons_per_atom": 8.9, "centre_eV": -2.01, "lower_mark_eV": -3.0, "upper_mark_eV": -1.1}, "Au 5d": {"electrons_per_atom": 9.6, "centre_eV": -5.07, "lower_mark_eV": -5.8, "upper_mark_eV": -3.9}, "Bi 6s": {"electrons_per_atom": 1.9, "centre_eV": -10.98, "lower_mark_eV": -12.5, "upper_mark_eV": -5.8}, "Bi 6p": {"electrons_per_atom": 3.2, "centre_eV": -2.95, "lower_mark_eV": -6.6, "upper_mark_eV": -0.6}}, "states_at_the_fermi_level_per_eV_per_atom": 0.53, "mean_states_per_eV_per_atom_in_ranges_from_the_fermi_level": {"−1.5 to 0 eV": 0.58, "−0.3 to 0 eV": 0.54, "0 to 0.3 eV": 0.49, "0 to 1.5 eV": 0.43}, "shares_at_the_fermi_level_percent": {"Bi 6p": 73, "Ni 3d": 8, "Au 5d": 6, "Bi 6s": 5, "the rest": 7}, "states_at_the_fermi_level_per_eV_per_atom_of_its_element": {"Ni 3d": 0.53, "Au 5d": 0.12, "Bi 6s": 0.04, "Bi 6p": 0.58}}, "structure": {"cell": {"a": 9.624, "c": 11.881}, "sites": [["Ni", "3a", 0, 0, 0], ["Au", "9e", 0.5, 0, 0], ["Bi", "6c", 0, 0, 0.3726], ["Bi", "18f", 0.0047, 0.2382, 0.1181]], "relaxed_in": "r²SCAN+rVV10", "starting_structure": "a calculated one, made by putting other elements into a structure from the Materials Project or the Crystallography Open Database and relaxing it with the learned potential PET-OMat"}, "ground_state": {"method": "r²SCAN+rVV10", "program": "our DFT code", "energy_above_hull_meV_per_atom": 9, "magnetic_order": "none"}, "notes_on_the_results": {"notes": ["Within 1.5 eV of the Fermi level the density of states, per eV and atom and averaged over about 0.1 eV, is highest (0.84) at −0.95 eV. Within 1.5 eV of the Fermi level it is lowest (0.35) at +0.90 eV."]}, "run_times": {"this_property": ["Our DFT code, r²SCAN+rVV10 single point with density of states (12 atoms, 5×5×5 k-mesh, 10×10×10 k-mesh for the density of states): 48 s on 16 vCPUs (AMD EPYC)."]}}